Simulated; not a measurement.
{"formula": "Ni3S4", "space_group": "Fd-3m", "property": "magnetic ground state among collinear orders", "method": {"name": "r²SCAN", "program": "dft", "known_error": "On metals of V to Ni other than oxides and halides in our tests, it told rightly whether a magnet has a net moment or is an antiferromagnet in 82 of 96, made strong magnets' net moments 14% too large on average, and gave moments to 13 of 22 that have no magnetic order."}, "notes": ["The moments are spins alone, and a site's is that within a sphere whose radius is about 0.4 of its atom's shortest bond.", "A label such as Ni1 counts that element's sites, in the structure's order.", "The polarisation is averaged over about 0.1 eV.", "Moments that are too large can reverse the polarisation's sign, as they do in iron.", "In our tests r²SCAN made most magnetic metals' net moments too large, a few by over half. A weak moment can be several times too large, and even a large one may not be real.", "Without a U, r²SCAN can turn an insulating sulfide or selenide with moments into a metal, as r²SCAN did GaV₄S₈ in our tests, though most such metals had no gap in HSE06 either."], "caution": "Some of these results are doubtful; see the notes after them.", "values": {"magnetic_order": "ferrimagnetic", "kind_of_order_is_decided_in_this_method": true, "net_moment_μB_per_formula_unit": 0.25, "magnetisation_T": 0.028, "site_moments_μB": {"Ni1": -0.47, "Ni2": 0.41}, "spin_polarisation_at_fermi_level_percent": 59, "list_of_orders": [{"order": "the ground state's order (spins opposed in all of the Ni1–Ni2 pairs at 3.90 Å)", "energy_meV_per_magnetic_atom": 0}, {"order": "no moments", "energy_meV_per_magnetic_atom": 9.6}]}, "structure": {"origin_choice": 2, "cell": {"a": 9.419}, "sites": [["Ni", "8a", 0.125, 0.125, 0.125], ["Ni", "16d", 0.5, 0.5, 0.5], ["S", "32e", 0.2582, 0.2582, 0.2582]], "relaxed_in": "r²SCAN", "starting_structure": "a measured one from the Crystallography Open Database"}, "measured": ["The measured magnetic order is ferrimagnetic, by magnetic measurements, on a sample made from aqueous solutions, at low temperature (Manthiram and Jeong, Journal of Solid State Chemistry, 1999).", "A real order can be non-collinear, or repeat over a longer distance than any of the few arrangements that are calculated."], "ground_state": {"method": "r²SCAN", "program": "dft", "energy_above_hull_meV_per_atom": 0}, "notes_on_the_results": {"notes": ["By their coarse meshes of k-points, the list's energies can be several meV off.", "Spins are parallel out to 3.33 Å, and opposed in all of the Ni1–Ni2 pairs at 3.90 Å and in none of the Ni1–Ni1 pairs at 4.08 Å. DFT often gives a metal weak moments that the real one lacks, so this one's may not be real.", "This is the lowest state found from 11 collinear starts. The list's distances and energies, per Ni, are from rougher runs with fewer k-points, on the structure relaxed from parallel spins. Some spins of a parallel start turned over by themselves, so there is no relaxed parallel state to compare with."]}}